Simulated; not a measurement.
{"film": "amorphous InGaZnO₄ (cooled at 270 K/ps)", "defect": "an added O₂ molecule", "method": "Plane-wave PAW DFT in our DFT code, at the one k-point (¼, ¼, ¼) and at the film's own fixed lattice. r²SCAN found the structures, with the middle of a smooth cutoff at 330 eV in the searches and then at 540 eV. HSE06, DD-PBE0 and HISS are single points at those structures, at 510 eV. DD-PBE0 has 1/ε∞ = 0.279 of exact exchange, by the film's calculated ε∞, and HISS is a double range-separated hybrid. An even number of electrons was relaxed without spin, and then tested for a lower magnetic state in r²SCAN, but not in the hybrids. \"HSE06, relaxed\" is no single point, but has each structure converged again in HSE06. At each charge DFT relaxed starting structures about the site. Where a first round of those gave a form of the wanted sort, with an even number of electrons, a learned potential proposed more. The lowest form of that sort was taken, which needn't be the lowest in the cell. Where hops were searched, it then settled, step by step, into any lower minimum that it reaches with its charge kept, either over less than 0.2 eV or, if that minimum is no hop away, by a way no higher than its lowest hop. The film wasn't annealed about it. The two added O stay bonded: as a molecule at 0, a superoxide at −1 and a peroxide at −2. Unlike other even forms, the molecule was relaxed with spin, as a triplet, and has to keep at least 1.4 of its spin of 2 on its own atoms. Two separate added O may lie lower, and so may the charge −4, as two oxide ions. The first starts lay within about 3.5 Å of the chosen O, and were followed wherever they relaxed to. No dispersion correction was added, which would lower a molecule's energy in the film. Its turning and rattling are treated as harmonic vibrations, which is crude in a wide void. A formation energy has the Fermi level at the same method's conduction edge, counts O from ½O₂ at rest, and has Kumagai and Oba's correction for a charge's images. A level (q/q′) is the Fermi level at which those charges' lowest forms tie. Unless they say otherwise, levels are counted from the same method's conduction edge in the perfect cell, with its atoms at rest, so a positive one is in the band. The valence edge is that cell's highest filled level, and a level under it means that the holes would rather be in the band. Two charges' forms may lie at different places, and what is calculated from both then includes the energy of that move. A site that has no such form, as one that traps nothing, has no value. Two sites that lead to one form count once. Each quantity is over the sites that have it in all the methods shown, if there are at least four, and a method that lacks over a fifth of its sites isn't shown. Any groups are by the metals about the defect's anion, or for a level or a filling about the O that was taken out.", "film's_making": "The film is modelled by 8 cubic, periodic and stoichiometric cells of 168 atoms, with no surface and no hydrogen of their own. A learned potential cooled each from a melt, at 270 K/ps from 1,900 to 700 K, at no pressure. r²SCAN relaxed the cells to zero pressure, though a cube keeps a shear stress of about 1 GPa, and aged them: it put a vacancy (neutral, and +2) or a proton at each O, or a hydride beside each metal atom, relaxed, undid that and relaxed again, and kept any form that was over 0.04 eV lower with no O–O or metal–metal bond. A wider search can still find lower ones. A sputtered or ALD film isn't made so, and its structure may differ.", "known_errors": {"levels": "At 30 sites of ten such defects in three compositions, r²SCAN's search was repeated with up to twice the starts and other random shakes. Of their 55 forms, 51 kept their energy within 0.05 eV. The other four differed by 0.3 to 0.5 eV (20 to 35% of r²SCAN's mean gap), two each way, so a search can miss a lower form. In cells four times as large, relaxed again in r²SCAN at the lower cutoff and with no new search, 55 formation energies moved by 0.13 eV, and 39 levels by 0.12 (root mean squares; both about 9% of that gap). Those of charged added O, of two holes and of two trapped electrons moved by up to 0.5. At the same structures, 16 r²SCAN levels differed in VASP by 0.04 eV, and 47 formation energies by 0.08 (root mean squares; 3 and 6% of that gap). From each method's conduction edge, 27 two-electron levels of added O, and of N, F or Cl in an O's place, lay on average 0.60 eV higher in r²SCAN than in the RPA with G₀W₀'s edge, and 0.42 higher in HSE06 (20 and 14% of G₀W₀'s gap). DD-PBE0's and HISS's differed from the RPA's by 2 and 4% of it (root mean squares)."}, "lab_check": {"levels": "No energy or level of this defect in an amorphous film was compared with a measurement, so those and their trends with composition are unchecked. We found no sound measured energy of a peroxide of In, Ga or Zn. In crystals, the enthalpies of making Li₂O₂, SrO₂ and BaO₂ from their metals' oxides and O₂ were compared with measured ones, at 298 K and with r²SCAN's harmonic modes. HSE06's were too high by 0.29 eV for each added O (a root mean square; 49% of their size), which misses our bar of 0.2 eV, DD-PBE0's by 49%, HISS's by 41% and r²SCAN's by 27%. HSE06's changes between metals were off by 17% of the measured changes, within our bar of 50%. HSE06's gap of amorphous InGaZnO₄ is 21% under measured ones, and DD-PBE0's and HISS's are 8 to 9% over."}, "density_g/cm³": 5.75, "sites": "8 in 8 cells, each an O that was chosen beside its cell's widest void", "of_which_had_their_hops_searched,_and_so_could_settle_lower": 7, "mean_gap_eV": {"r²SCAN": 1.31, "HSE06": 2.42, "DD-PBE0": 3.4, "HISS": 3.32, "HSE06, relaxed": 2.48}, "sites_with_a_form_from_r²SCAN's_search,_by_charge": {"0": 8, "−1": 8, "−2": 8}, "sites_with_both_even_charges,_by_the_stablest_at_the_conduction_edge": {"r²SCAN": {"−2": 6, "−1": 2}, "HSE06": {"−2": 8}, "DD-PBE0": {"−2": 8}, "HISS": {"−2": 8}, "HSE06, relaxed": {"−2": 7}}, "the level (0/−2) from the conduction edge, in eV": {"sites": 7, "mean": {"HSE06": -0.57, "DD-PBE0": -0.99, "HISS": -1.01, "HSE06, relaxed": -0.6}, "standard_deviation": {"r²SCAN": 0.16, "HSE06": 0.2, "DD-PBE0": 0.21, "HSE06, relaxed": 0.2}, "least": {"r²SCAN": -0.54, "HSE06": -0.81, "DD-PBE0": -1.24, "HISS": -1.33, "HSE06, relaxed": -0.85}, "most": {"r²SCAN": -0.12, "DD-PBE0": -0.65, "HISS": -0.67}}, "the level (0/−1) from the conduction edge, in eV": {"sites": 8, "mean": {"r²SCAN": -0.53, "DD-PBE0": -1.19, "HISS": -1.25, "HSE06, relaxed": -0.79}, "least": {"r²SCAN": -0.83, "HSE06": -1.07, "DD-PBE0": -1.48, "HISS": -1.56, "HSE06, relaxed": -1.06}, "most": {"r²SCAN": -0.1, "DD-PBE0": -0.67, "HISS": -0.74}}, "the level (−1/−2) from the conduction edge, in eV": {"sites": 7, "mean": {"r²SCAN": -0.19, "HISS": -0.74, "HSE06, relaxed": -0.4}, "standard_deviation": {"r²SCAN": 0.23, "DD-PBE0": 0.29, "HISS": 0.34}, "least": {"r²SCAN": -0.6, "HSE06": -0.89, "DD-PBE0": -1.31, "HISS": -1.39, "HSE06, relaxed": -0.94}, "most": {"r²SCAN": 0.08, "HSE06": -0.09, "DD-PBE0": -0.5, "HISS": -0.46, "HSE06, relaxed": -0.13}}, "the correlation energy U, which is the second electron's level less the first's, in eV": {"sites": 7, "mean": {"HSE06": 0.43, "HISS": 0.54, "HSE06, relaxed": 0.41}, "standard_deviation": {"r²SCAN": 0.35, "DD-PBE0": 0.4, "HISS": 0.41}, "least": {"r²SCAN": -0.11, "HSE06": -0.18, "DD-PBE0": -0.17, "HISS": -0.11, "HSE06, relaxed": -0.19}, "most": {"r²SCAN": 0.91, "HSE06": 0.98, "DD-PBE0": 0.99, "HISS": 1.06, "HSE06, relaxed": 0.93}}, "the formation energy at charge 0, in eV": {"sites": 8, "mean": {"r²SCAN": 0.31, "DD-PBE0": 0.74, "HISS": 0.69, "HSE06, relaxed": 0.73}, "least": {"r²SCAN": -0.15, "HSE06": 0.15, "DD-PBE0": 0.14, "HISS": 0.1, "HSE06, relaxed": 0.15}}, "the formation energy at charge −1, in eV": {"sites": 8, "mean": {"r²SCAN": -0.22, "HSE06": -0.01, "HISS": -0.56, "HSE06, relaxed": -0.05}, "standard_deviation": {"r²SCAN": 0.3}, "least": {"HISS": -0.9}, "most": {"r²SCAN": 0.17, "DD-PBE0": -0.07}}, "the formation energy at charge −2, in eV": {"sites": 7, "mean": {"r²SCAN": -0.46, "HSE06": -0.4, "DD-PBE0": -1.25, "HISS": -1.33, "HSE06, relaxed": -0.49}, "least": {"r²SCAN": -0.96, "HSE06": -1.09, "DD-PBE0": -1.98, "HISS": -2.29, "HSE06, relaxed": -1.2}, "most": {"r²SCAN": 0.07, "HSE06": 0.09, "HSE06, relaxed": -0.01}}}